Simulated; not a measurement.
{"material": "amorphous SiO₂/largely crystalline HfO₂ with an oxide layer of 75% Mg and 25% B", "family": "dipole layers between amorphous silica and largely crystalline hafnia", "design": {"dopant": "Mg", "codopant": "B", "share": 25}, "added_cations_1e14_per_cm2": {"B": 1.81, "Mg": 5.44}, "method": "Learned potentials made this structure. NEP89 quenched the two films, and PET-MAD relaxed them, and then, with every mass set to 25 u, melted the middle of the stack at 5000 K, held it at 3200 K for 4.5 ps, cooled it to 1400 K in 9 ps and then to 100 K, and relaxed it. r²SCAN at 500 eV (PAW, Γ point, dipole correction) then relaxed it for up to 12 steps, towards 0.12 eV/Å. Atoms tagged 0 stayed where the potentials put them, and those tagged 2 moved as one body. The undoped stacks' and crystalline oxides' values were calculated beforehand in the DFT code, with the same PAW files. A threshold shift is the vacuum step of a blank, which is the same stack with a layer of HfO₂, less this stack's.", "check_against_measurements": "This method missed its check: for six elements, differences between mean shifts were 0.32 V off, where 0.25 was allowed and predicting no change gives 0.44. That supports a large change's direction, and not its size. The other quantities are unchecked.", "limits": "There is no silicon channel, gate metal or fixed charge, and the layer was put at the interface by hand. The potentials have no explicit long-range electrostatics. PET-MAD's energies favour large dipoles more than r²SCAN's do, so it probably exaggerates differences between layers. The slab's free faces can set its gap. The melt's height is fixed by an assumed volume for each oxide, which the added thickness mostly repeats.", "note": "This is one small glass. Its step scatters from glass to glass by 0.6 to 1.2 V, depending on the layer, so only the mean of many is a prediction. A state's shares are as the DFT code divides it among the atoms, and another division would give other shares.", "zero_of_the_shifts": "The blank only adds HfO₂ to HfO₂, which should shift nothing, yet its vacuum step lies 0.26 ± 0.05 V from that of the stack with no layer, for an unknown cause. So the zero of these shifts is unsure by about that much, and those from the blank were mostly more negative than the measured ones. This layer's mean shift is negative from the blank and positive from the stack with no layer, so the calculation doesn't show which way it moves a threshold.", "threshold_shift_of_all_cells_V": {"mean": -0.248, "standard_error": 0.075, "cells": 127, "mean_from_the_stack_with_no_layer": 0.017}, "r2SCAN": {"vacuum_step_hafnia_less_silica_eV": -2.564, "slab_gap_eV": 2.866, "highest_filled_state_shares": {"O": 0.94, "Si": 0.04, "Hf": 0.0, "Mg": 0.02, "B": 0.0}, "lowest_empty_state_shares": {"O": 0.4, "Si": 0.0, "Hf": 0.59, "Mg": 0.0, "B": 0.01}, "threshold_shift_V": 1.335, "largest_force_left_eV_per_angstrom": 0.414, "dopants": {"B": {"effective_coordination_number": 2.78, "oxygen_bond_angstrom": 1.367, "share_of_its_oxygens_on_Si": 0.0, "share_of_its_oxygens_on_Hf": 0.67}, "Mg": {"effective_coordination_number": 3.81, "oxygen_bond_angstrom": 2.001, "share_of_its_oxygens_on_Si": 0.68, "share_of_its_oxygens_on_Hf": 0.47}}, "Si_O_Si_bridges": 39, "oxygens_on_one_Si": 18, "O_O_bonds": 0}, "structure_from_the_learned_potentials": {"cell_angstrom": [10.5, 10.5, 28.0], "elements": "O Si O O Si Si O O O O O Si O Si O Si O O Si O O O O Si Si O Si O Si O Si O O O Si Si O O Si O O O Si O Si O Si Si Si O O O Si Si O O O Si O O O O O O O Si O O O O O O O O O Hf Hf O O O O O O O O Hf O O O O O O O Hf O O O O O O Hf Hf O O O O Hf O Hf Hf O O O Hf Hf O O O O Hf O O O Hf O Hf O O O Hf Hf Hf O Hf O Hf O Hf Hf Hf Hf O O Hf Mg O O B Mg B O O Mg Mg Mg O O O O Mg O", "tags": "10000011001001100010110110111100101010111001000100110000111000100000101021221112222212211222121221111221111112211112122111212222222222111122111111111111111111111", "positions_angstrom": [[8.577, 9.288, 9.566], [5.124, 1.172, 6.156], [5.323, 3.706, 8.494], [8.865, 1.651, 5.858], [7.66, 2.62, 6.377], [10.136, 1.412, 6.829], [4.436, 0.114, 10.108], [1.699, 2.645, 9.741], [8.237, 4.099, 6.125], [4.528, 6.225, 8.5], [10.369, 9.32, 11.464], [8.641, 9.618, 7.985], [7.549, 8.554, 5.134], [10.376, 3.137, 15.104], [2.079, 4.003, 12.157], [0.167, 6.698, 8.52], [8.772, 8.165, 7.283], [3.753, 8.69, 8.961], [3.119, 10.098, 9.318], [9.89, 0.076, 7.707], [6.257, 5.59, 14.09], [10.198, 3.797, 16.609], [0.75, 8.021, 7.723], [8.313, 8.398, 13.382], [0.626, 0.215, 11.113], [2.434, 0.303, 8.019], [9.368, 8.385, 10.638], [8.393, 7.867, 11.842], [2.67, 3.253, 10.867], [3.432, 4.495, 10.036], [5.025, 7.752, 8.544], [9.002, 6.321, 5.315], [3.722, 2.13, 11.471], [10.246, 2.674, 7.857], [5.461, 2.227, 15.541], [6.013, 2.256, 8.69], [9.356, 2.023, 14.539], [3.163, 4.462, 7.096], [0.048, 2.626, 9.518], [4.591, 4.258, 12.787], [6.138, 1.956, 10.261], [3.552, 1.296, 5.775], [1.809, 5.321, 6.794], [0.804, 0.933, 12.543], [9.44, 5.14, 6.343], [1.423, 5.681, 8.347], [2.34, 0.419, 6.41], [6.138, 4.21, 13.247], [8.935, 7.883, 5.675], [7.305, 10.165, 7.261], [1.98, 10.161, 10.445], [6.196, 2.837, 14.245], [4.047, 4.688, 8.488], [1.264, 8.144, 6.174], [5.156, 1.198, 7.793], [0.493, 4.634, 6.074], [6.051, 7.985, 9.743], [5.016, 1.179, 11.151], [10.224, 1.128, 10.128], [9.471, 5.82, 7.821], [0.996, 1.225, 6.004], [10.416, 8.448, 5.271], [6.707, 8.592, 13.616], [2.024, 6.709, 5.928], [6.22, 2.295, 5.665], [6.49, 9.203, 6.213], [7.465, 2.416, 7.982], [5.609, 8.139, 7.068], [10.179, 7.139, 9.988], [2.268, 9.375, 5.887], [9.857, 3.739, 10.391], [5.518, 10.246, 5.478], [4.379, 5.075, 22.816], [2.822, 8.194, 18.776], [6.864, 10.324, 21.049], [8.339, 3.325, 22.435], [0.926, 6.84, 18.337], [7.657, 5.732, 16.221], [4.307, 7.496, 12.19], [1.614, 3.321, 21.05], [4.381, 8.573, 22.813], [6.861, 3.326, 21.053], [9.586, 3.333, 20.848], [4.382, 1.574, 22.813], [5.088, 6.465, 16.78], [5.749, 5.075, 21.343], [4.339, 10.326, 20.856], [3.877, 1.952, 15.278], [4.362, 7.767, 14.658], [1.614, 6.821, 21.052], [1.939, 1.569, 22.863], [9.634, 1.577, 22.802], [6.967, 8.625, 16.439], [0.5, 5.072, 21.335], [8.165, 0.049, 18.191], [7.193, 8.576, 22.864], [1.938, 5.069, 22.865], [1.309, 2.292, 15.049], [5.427, 8.752, 19.004], [3.178, 2.984, 18.687], [0.065, 0.382, 14.325], [0.503, 8.57, 21.332], [4.335, 6.827, 20.857], [5.566, 5.25, 19.165], [3.013, 4.592, 15.388], [2.844, 5.878, 17.811], [6.422, 10.075, 17.471], [0.262, 8.616, 19.101], [9.663, 5.97, 15.749], [0.504, 1.571, 21.332], [7.194, 1.574, 22.863], [1.9, 0.29, 18.146], [0.054, 0.27, 16.428], [10.138, 10.422, 18.353], [6.653, 4.708, 17.56], [1.939, 8.573, 22.863], [7.378, 4.051, 12.289], [6.863, 6.824, 21.053], [1.616, 10.322, 21.047], [2.972, 6.473, 15.647], [1.059, 6.893, 16.176], [8.842, 9.909, 13.729], [9.632, 5.077, 22.809], [9.905, 3.555, 18.666], [9.634, 8.573, 22.804], [8.34, 6.823, 22.436], [4.334, 3.33, 20.858], [9.586, 6.826, 20.848], [7.192, 5.074, 22.866], [3.084, 3.32, 22.442], [8.34, 10.323, 22.433], [5.751, 1.574, 21.342], [9.59, 10.325, 20.848], [3.086, 10.321, 22.439], [9.647, 6.336, 17.679], [6.347, 7.166, 15.198], [0.04, 1.742, 19.142], [4.41, 6.913, 18.688], [3.086, 6.82, 22.442], [5.752, 8.575, 21.341], [3.506, 10.039, 18.947], [7.988, 3.666, 18.434], [0.638, 5.016, 19.258], [2.413, 0.713, 16.199], [3.468, 4.012, 17.158], [1.907, 10.035, 14.813], [10.131, 4.513, 14.234], [3.788, 7.423, 13.418], [5.696, 8.694, 11.485], [4.156, 2.677, 19.494], [8.849, 7.323, 14.463], [5.717, 0.317, 12.319], [3.032, 3.337, 13.831], [6.903, 0.291, 13.896], [9.239, 4.027, 12.153], [5.068, 1.667, 19.329], [2.651, 6.65, 13.595], [6.34, 0.869, 15.796], [5.442, 3.347, 16.758], [3.428, 5.594, 11.925], [4.231, 10.384, 17.142]]}, "structure_after_r2SCAN": {"cell_angstrom": [10.5, 10.5, 28.0], "elements": "O Si O O Si Si O O O O O Si O Si O Si O O Si O O O O Si Si O Si O Si O Si O O O Si Si O O Si O O O Si O Si O Si Si Si O O O Si Si O O O Si O O O O O O O Si O O O O O O O O O Hf Hf O O O O O O O O Hf O O O O O O O Hf O O O O O O Hf Hf O O O O Hf O Hf Hf O O O Hf Hf O O O O Hf O O O Hf O Hf O O O Hf Hf Hf O Hf O Hf O Hf Hf Hf Hf O O Hf Mg O O B Mg B O O Mg Mg Mg O O O O Mg O", "tags": "10000011001001100010110110111100101010111001000100110000111000100000101021221112222212211222121221111221111112211112122111212222222222111122111111111111111111111", "positions_angstrom": [[8.588, 9.288, 9.562], [5.124, 1.172, 6.156], [5.323, 3.706, 8.494], [8.865, 1.651, 5.858], [7.66, 2.62, 6.377], [10.136, 1.412, 6.829], [4.366, 0.051, 10.311], [1.581, 2.675, 9.689], [8.237, 4.099, 6.125], [4.528, 6.225, 8.5], [10.333, 9.358, 11.487], [8.641, 9.618, 7.985], [7.549, 8.554, 5.134], [10.035, 3.446, 14.837], [1.839, 4.181, 11.981], [0.167, 6.698, 8.52], [8.772, 8.165, 7.283], [3.753, 8.69, 8.961], [3.095, 10.094, 9.335], [9.89, 0.076, 7.707], [6.022, 6.153, 13.577], [9.691, 4.094, 16.323], [0.75, 8.021, 7.723], [8.014, 8.57, 13.123], [0.56, 0.263, 11.082], [2.434, 0.303, 8.019], [9.388, 8.39, 10.622], [8.417, 7.795, 11.774], [2.513, 3.366, 10.776], [3.317, 4.56, 9.954], [5.025, 7.752, 8.544], [9.002, 6.321, 5.315], [3.584, 2.294, 11.366], [10.246, 2.674, 7.857], [5.161, 2.73, 15.312], [6.013, 2.256, 8.69], [9.107, 2.338, 14.123], [3.163, 4.462, 7.096], [-0.062, 2.64, 9.502], [4.301, 4.621, 12.619], [6.056, 1.928, 10.254], [3.552, 1.296, 5.775], [1.809, 5.321, 6.794], [0.714, 1.05, 12.474], [9.44, 5.14, 6.343], [1.423, 5.681, 8.347], [2.34, 0.419, 6.41], [5.871, 4.652, 12.987], [8.935, 7.883, 5.675], [7.305, 10.165, 7.261], [1.9, 10.182, 10.401], [6.002, 3.594, 14.278], [4.047, 4.688, 8.488], [1.264, 8.144, 6.174], [5.156, 1.198, 7.793], [0.493, 4.634, 6.074], [6.057, 7.998, 9.726], [4.878, 1.327, 11.21], [10.125, 1.138, 10.098], [9.471, 5.82, 7.821], [0.996, 1.225, 6.004], [10.416, 8.448, 5.271], [6.398, 8.778, 13.158], [2.024, 6.709, 5.928], [6.22, 2.295, 5.665], [6.49, 9.203, 6.213], [7.465, 2.416, 7.982], [5.609, 8.139, 7.068], [10.232, 7.156, 9.996], [2.268, 9.375, 5.887], [9.719, 3.761, 10.335], [5.518, 10.246, 5.478], [3.885, 5.488, 22.516], [2.365, 8.638, 18.472], [6.369, 10.737, 20.749], [7.844, 3.737, 22.136], [0.438, 7.21, 18.047], [7.148, 6.072, 15.962], [3.861, 7.734, 11.878], [1.119, 3.734, 20.75], [3.887, 8.986, 22.513], [6.366, 3.738, 20.753], [9.091, 3.746, 20.548], [3.887, 1.987, 22.513], [4.645, 6.904, 16.501], [5.254, 5.488, 21.043], [3.844, 10.739, 20.556], [3.653, 2.311, 14.851], [3.96, 8.075, 14.321], [1.119, 7.234, 20.752], [1.445, 1.982, 22.563], [9.139, 1.989, 22.502], [6.432, 9.281, 15.806], [0.006, 5.484, 21.035], [7.652, 0.345, 18.062], [6.699, 8.988, 22.564], [1.444, 5.482, 22.565], [0.964, 2.63, 15.002], [4.978, 9.155, 18.695], [2.653, 3.346, 18.422], [-0.342, 0.581, 14.138], [0.009, 8.983, 21.033], [3.84, 7.239, 20.558], [5.076, 5.669, 18.896], [2.622, 4.982, 15.159], [2.376, 6.301, 17.56], [5.978, 10.485, 17.191], [-0.208, 8.99, 18.806], [9.212, 6.219, 15.514], [0.009, 1.983, 21.032], [6.7, 1.986, 22.563], [1.449, 0.721, 17.719], [-0.762, 0.39, 16.127], [9.635, 10.779, 18.056], [6.168, 5.07, 17.326], [1.445, 8.985, 22.564], [7.055, 4.322, 12.012], [6.368, 7.237, 20.754], [1.122, 10.734, 20.747], [2.514, 6.864, 15.339], [0.567, 7.187, 15.911], [8.515, 10.088, 13.463], [9.138, 5.489, 22.509], [9.423, 3.944, 18.379], [9.139, 8.986, 22.504], [7.845, 7.235, 22.137], [3.839, 3.742, 20.558], [9.092, 7.238, 20.548], [6.697, 5.487, 22.566], [2.59, 3.733, 22.142], [7.845, 10.735, 22.134], [5.256, 1.986, 21.042], [9.095, 10.738, 20.548], [2.591, 10.733, 22.139], [9.163, 6.59, 17.445], [5.969, 7.51, 14.904], [-0.44, 2.13, 18.826], [3.947, 7.344, 18.391], [2.591, 7.233, 22.142], [5.257, 8.987, 21.041], [3.01, 10.48, 18.637], [7.5, 4.012, 18.16], [0.201, 5.384, 18.974], [2.208, 1.147, 15.867], [2.967, 4.462, 16.966], [1.5, 10.306, 14.782], [9.81, 4.828, 13.971], [3.346, 7.71, 13.104], [5.358, 8.849, 11.285], [3.656, 3.071, 19.211], [8.369, 7.654, 14.407], [5.458, 0.734, 12.553], [2.811, 3.717, 13.627], [6.544, 0.218, 14.033], [8.919, 4.168, 11.981], [4.581, 2.077, 19.041], [2.185, 6.976, 13.321], [6.05, 1.425, 15.682], [4.89, 3.738, 16.613], [3.089, 5.839, 11.644], [3.861, 10.823, 16.882]]}, "run_times": ["melt and quench of 2 cells with the learned potential PET-MAD, 64 runs (161 atoms): 2,740 to 5,607 s each on 4 vCPUs (AMD EPYC, Intel Xeon).", "r²SCAN relaxation, 128 runs (161 atoms): 110 to 922 s each on 16 vCPUs (AMD EPYC, Intel Xeon).", "HSE06 single point, 4 runs (161 atoms): 529 to 701 s each on 16 vCPUs (AMD EPYC, Intel Xeon)."]}